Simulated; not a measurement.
{"material": "amorphous La₀.₈Mg₀.₂O₁.₄ on GaN", "family": "amorphous insulators on GaN and silicon carbide", "design": {"channel": "GaN", "host": "La", "guest": "Mg", "share": 0.2, "nitrogen": 0}, "what": "one periodic stack of amorphous La₀.₈Mg₀.₂O₁.₄ and GaN(0001), with two interfaces", "formula": "Ga120La32Mg8H18N120O65", "method": "Quenched from the melt with the learned potential PET-MAD, and partly relaxed in r²SCAN with the channel's inner planes held. The barriers use this stack's line-up, HSE06 edges for the channel, and dielectric-dependent PBE0 edges for the vibrating glass. The channel is two mirrored halves, whose backs are capped with hydrogen and face each other across a gap.", "check_against_measurements": {"summary": "Barriers for holes were compared with 18 photoemission values from three groups, mostly of simple oxides on GaN. A change of insulator within one group's values was 0.63 eV off, against 1.03 eV for predicting no change, but among the metal oxides alone it was hardly better than predicting no change. Barriers for electrons failed the same check (1.6 eV off, no better than no change), and oxynitrides, the interface's own dipole and the other properties are unchecked.", "properties": {"barrier for holes": {"bar": "missed, with an error in a change of 0.63 eV, where 0.5 was allowed and predicting no change gives 1.03", "least_change_taken_as_resolved": "0.65 eV"}}, "failed": {"barrier for electrons": "an error in a change of 1.63 eV, against a bar of 0.50 and 1.60 for predicting no change"}}, "known_limit": "Against 12 measured cases on GaN and SiC, ten of this method's conduction edges were within about 0.8 eV, as often high as low. MgO's was about 3 eV too low, and that of an oxide of Al and Ti 1.5 eV too high. So a change in the barrier for electrons between insulators was no better than predicting none.", "caveats": ["By our own rule, a cell is partly crystallised if its cations' strongest Bragg peak is over half a perfect crystal's. Glassy ones have 0.15 to 0.4 of it, and some lie between.", "The hybrid's gaps of these glasses can miss those of real films by about 2 eV either way. Silica's is 9.9 eV against a measured 8.9 (Afanas'ev and Stesmans, 2000), and MgO's barriers on GaN are 2.3 eV for holes and 0.1 for electrons, against a measured 1.2 and 2.8 (Supardan and colleagues, 2019)."], "against_photoemission": "This very pair wasn't compared. In the check's La₂O₃ on GaN, the barrier for holes is 0.97 eV below one group's measured value. This design may miss by another amount.", "quench_ps": 13.8, "partly_crystallised": false, "strongest_bragg_peak_of_the_cations": 0.231, "barriers_ev": {"electrons": 1.812, "holes": 0.226}, "r2scan_gap_at_one_k_point_ev": 2.051, "largest_force_left_ev_angstrom": 0.093, "structure_from_learned_potential": {"lattice_angstrom": [[9.567, 5.524, 0.0], [-9.567, 5.524, 0.0], [0.0, 0.0, 46.969]], "sites_fractional": [["Ga", 0.0059, 0.5052, 0.6011], ["Ga", 0.1685, 0.8296, 0.5975], ["Ga", 1.0, 0.9916, 0.5978], ["Ga", 0.16, 0.3256, 0.5996], ["Ga", 0.3372, 0.6713, 0.6007], ["Ga", 0.3326, 0.1635, 0.5895], ["Ga", 0.4984, 0.5007, 0.5904], ["Ga", 0.6699, 0.8437, 0.6006], ["Ga", 0.5018, 0.0154, 0.5998], ["Ga", 0.6717, 0.344, 0.5976], ["Ga", 0.8333, 0.6653, 0.5865], ["Ga", 0.8318, 0.171, 0.5972], ["N", 0.1716, 0.6655, 0.5841], ["N", 0.3308, 0.9971, 0.5823], ["N", 0.1645, 0.1625, 0.5834], ["N", 0.33, 0.4982, 0.5852], ["N", 0.5025, 0.8428, 0.5863], ["N", 0.4992, 0.334, 0.5829], ["N", 0.6655, 0.6704, 0.5841], ["N", 0.837, 0.0025, 0.5843], ["N", 0.6671, 0.1754, 0.5833], ["N", 0.8406, 0.5019, 0.582], ["N", 0.0032, 0.8305, 0.5818], ["N", 0.0017, 0.3378, 0.5849], ["Ga", 0.1667, 0.6654, 0.5429], ["Ga", 0.3335, 0.9973, 0.541], ["Ga", 0.1644, 0.1665, 0.5414], ["Ga", 0.3297, 0.5, 0.5422], ["Ga", 0.4998, 0.8348, 0.5438], ["Ga", 0.5016, 0.3332, 0.5402], ["Ga", 0.6657, 0.6693, 0.5403], ["Ga", 0.8336, 0.0006, 0.5427], ["Ga", 0.6665, 0.1667, 0.5422], ["Ga", 0.8353, 0.4971, 0.5407], ["Ga", 0.0038, 0.8362, 0.5404], ["Ga", 0.9997, 0.3343, 0.543], ["N", 0.0, 0.5, 0.5284], ["N", 0.1667, 0.8333, 0.5284], ["N", 0.0, 0.0, 0.5284], ["N", 0.1667, 0.3333, 0.5284], ["N", 0.3333, 0.6667, 0.5284], ["N", 0.3333, 0.1667, 0.5284], ["N", 0.5, 0.5, 0.5284], ["N", 0.6667, 0.8333, 0.5284], ["N", 0.5, 0.0, 0.5284], ["N", 0.6667, 0.3333, 0.5284], ["N", 0.8333, 0.6667, 0.5284], ["N", 0.8333, 0.1667, 0.5284], ["Ga", 0.0, 0.5, 0.4868], ["Ga", 0.1667, 0.8333, 0.4868], ["Ga", 0.0, 0.0, 0.4868], ["Ga", 0.1667, 0.3333, 0.4868], ["Ga", 0.3333, 0.6667, 0.4868], ["Ga", 0.3333, 0.1667, 0.4868], ["Ga", 0.5, 0.5, 0.4868], ["Ga", 0.6667, 0.8333, 0.4868], ["Ga", 0.5, 0.0, 0.4868], ["Ga", 0.6667, 0.3333, 0.4868], ["Ga", 0.8333, 0.6667, 0.4868], ["Ga", 0.8333, 0.1667, 0.4868], ["N", 0.1667, 0.6667, 0.4731], ["N", 0.3333, 1.0, 0.4731], ["N", 0.1667, 0.1667, 0.4731], ["N", 0.3333, 0.5, 0.4731], ["N", 0.5, 0.8333, 0.4731], ["N", 0.5, 0.3333, 0.4731], ["N", 0.6667, 0.6667, 0.4731], ["N", 0.8333, 1.0, 0.4731], ["N", 0.6667, 0.1667, 0.4731], ["N", 0.8333, 0.5, 0.4731], ["N", 0.0, 0.8333, 0.4731], ["N", 1.0, 0.3333, 0.4731], ["Ga", 0.1667, 0.6667, 0.4315], ["Ga", 0.3333, 1.0, 0.4315], ["Ga", 0.1667, 0.1667, 0.4315], ["Ga", 0.3333, 0.5, 0.4315], ["Ga", 0.5, 0.8333, 0.4315], ["Ga", 0.5, 0.3333, 0.4315], ["Ga", 0.6667, 0.6667, 0.4315], ["Ga", 0.8333, 1.0, 0.4315], ["Ga", 0.6667, 0.1667, 0.4315], ["Ga", 0.8333, 0.5, 0.4315], ["Ga", 0.0, 0.8333, 0.4315], ["Ga", 1.0, 0.3333, 0.4315], ["N", 0.0, 0.5, 0.4178], ["N", 0.1667, 0.8333, 0.4178], ["N", 0.0, 0.0, 0.4178], ["N", 0.1667, 0.3333, 0.4178], ["N", 0.3333, 0.6667, 0.4178], ["N", 0.3333, 0.1667, 0.4178], ["N", 0.5, 0.5, 0.4178], ["N", 0.6667, 0.8333, 0.4178], ["N", 0.5, 0.0, 0.4178], ["N", 0.6667, 0.3333, 0.4178], ["N", 0.8333, 0.6667, 0.4178], ["N", 0.8333, 0.1667, 0.4178], ["Ga", 0.0, 0.5, 0.3762], ["Ga", 0.1667, 0.8333, 0.3762], ["Ga", 0.0, 0.0, 0.3762], ["Ga", 0.1667, 0.3333, 0.3762], ["Ga", 0.3333, 0.6667, 0.3762], ["Ga", 0.3333, 0.1667, 0.3762], ["Ga", 0.5, 0.5, 0.3762], ["Ga", 0.6667, 0.8333, 0.3762], ["Ga", 0.5, 0.0, 0.3762], ["Ga", 0.6667, 0.3333, 0.3762], ["Ga", 0.8333, 0.6667, 0.3762], ["Ga", 0.8333, 0.1667, 0.3762], ["N", 0.1667, 0.6667, 0.3626], ["N", 0.3333, 1.0, 0.3626], ["N", 0.1667, 0.1667, 0.3626], ["N", 0.3333, 0.5, 0.3626], ["N", 0.5, 0.8333, 0.3626], ["N", 0.5, 0.3333, 0.3626], ["N", 0.6667, 0.6667, 0.3626], ["N", 0.8333, 1.0, 0.3626], ["N", 0.6667, 0.1667, 0.3626], ["N", 0.8333, 0.5, 0.3626], ["N", 0.0, 0.8333, 0.3626], ["N", 1.0, 0.3333, 0.3626], ["H", 0.3333, 1.0, 0.3408], ["H", 0.1667, 0.1667, 0.3408], ["H", 0.3333, 0.5, 0.3408], ["H", 0.5, 0.8333, 0.3408], ["H", 0.6667, 0.6667, 0.3408], ["H", 0.6667, 0.1667, 0.3408], ["H", 0.8333, 0.5, 0.3408], ["H", 0.0, 0.8333, 0.3408], ["H", 1.0, 0.3333, 0.3408], ["Ga", 0.0088, 0.5018, 0.9978], ["Ga", 0.1681, 0.8305, 0.0014], ["Ga", 0.9984, 0.9959, 0.9985], ["Ga", 0.1646, 0.3298, 0.0088], ["Ga", 0.3349, 0.6704, 0.0019], ["Ga", 0.3348, 0.1627, 0.9995], ["Ga", 0.5007, 0.4975, 0.0079], ["Ga", 0.6631, 0.8298, 0.9995], ["Ga", 0.501, 0.9961, 0.999], ["Ga", 0.6712, 0.3311, 0.9978], ["Ga", 0.8367, 0.6641, 0.997], ["Ga", 0.833, 0.1622, 0.9992], ["N", 0.1664, 0.6634, 0.0151], ["N", 0.3355, 0.9996, 0.0139], ["N", 0.1674, 0.1634, 0.0134], ["N", 0.3333, 0.4984, 0.0145], ["N", 0.5021, 0.8333, 0.0149], ["N", 0.5027, 0.3308, 0.0132], ["N", 0.6693, 0.664, 0.0132], ["N", 0.8329, 0.9958, 0.0131], ["N", 0.6674, 0.165, 0.0128], ["N", 0.8379, 0.4983, 0.0116], ["N", 0.9984, 0.8307, 0.013], ["N", 0.9984, 0.331, 0.0141], ["Ga", 0.1657, 0.666, 0.0558], ["Ga", 0.3341, 0.9992, 0.0552], ["Ga", 0.1664, 0.1633, 0.0561], ["Ga", 0.3336, 0.5018, 0.0575], ["Ga", 0.5011, 0.8347, 0.0557], ["Ga", 0.5009, 0.3307, 0.0559], ["Ga", 0.6701, 0.6693, 0.0557], ["Ga", 0.8335, 0.9998, 0.0547], ["Ga", 0.6664, 0.1661, 0.0546], ["Ga", 0.8342, 0.5002, 0.054], ["Ga", 0.9995, 0.8326, 0.0547], ["Ga", 0.9968, 0.3333, 0.0561], ["N", 0.0, 0.5, 0.0689], ["N", 0.1667, 0.8333, 0.0689], ["N", 0.0, 0.0, 0.0689], ["N", 0.1667, 0.3333, 0.0689], ["N", 0.3333, 0.6667, 0.0689], ["N", 0.3333, 0.1667, 0.0689], ["N", 0.5, 0.5, 0.0689], ["N", 0.6667, 0.8333, 0.0689], ["N", 0.5, 0.0, 0.0689], ["N", 0.6667, 0.3333, 0.0689], ["N", 0.8333, 0.6667, 0.0689], ["N", 0.8333, 0.1667, 0.0689], ["Ga", 0.0, 0.5, 0.1106], ["Ga", 0.1667, 0.8333, 0.1106], ["Ga", 0.0, 0.0, 0.1106], ["Ga", 0.1667, 0.3333, 0.1106], ["Ga", 0.3333, 0.6667, 0.1106], ["Ga", 0.3333, 0.1667, 0.1106], ["Ga", 0.5, 0.5, 0.1106], ["Ga", 0.6667, 0.8333, 0.1106], ["Ga", 0.5, 0.0, 0.1106], ["Ga", 0.6667, 0.3333, 0.1106], ["Ga", 0.8333, 0.6667, 0.1106], ["Ga", 0.8333, 0.1667, 0.1106], ["N", 0.1667, 0.6667, 0.1242], ["N", 0.3333, 1.0, 0.1242], ["N", 0.1667, 0.1667, 0.1242], ["N", 0.3333, 0.5, 0.1242], ["N", 0.5, 0.8333, 0.1242], ["N", 0.5, 0.3333, 0.1242], ["N", 0.6667, 0.6667, 0.1242], ["N", 0.8333, 1.0, 0.1242], ["N", 0.6667, 0.1667, 0.1242], ["N", 0.8333, 0.5, 0.1242], ["N", 0.0, 0.8333, 0.1242], ["N", 1.0, 0.3333, 0.1242], ["Ga", 0.1667, 0.6667, 0.1659], ["Ga", 0.3333, 1.0, 0.1659], ["Ga", 0.1667, 0.1667, 0.1659], ["Ga", 0.3333, 0.5, 0.1659], ["Ga", 0.5, 0.8333, 0.1659], ["Ga", 0.5, 0.3333, 0.1659], ["Ga", 0.6667, 0.6667, 0.1659], ["Ga", 0.8333, 1.0, 0.1659], ["Ga", 0.6667, 0.1667, 0.1659], ["Ga", 0.8333, 0.5, 0.1659], ["Ga", 0.0, 0.8333, 0.1659], ["Ga", 1.0, 0.3333, 0.1659], ["N", 0.0, 0.5, 0.1795], ["N", 0.1667, 0.8333, 0.1795], ["N", 0.0, 0.0, 0.1795], ["N", 0.1667, 0.3333, 0.1795], ["N", 0.3333, 0.6667, 0.1795], ["N", 0.3333, 0.1667, 0.1795], ["N", 0.5, 0.5, 0.1795], ["N", 0.6667, 0.8333, 0.1795], ["N", 0.5, 0.0, 0.1795], ["N", 0.6667, 0.3333, 0.1795], ["N", 0.8333, 0.6667, 0.1795], ["N", 0.8333, 0.1667, 0.1795], ["Ga", 0.0, 0.5, 0.2212], ["Ga", 0.1667, 0.8333, 0.2212], ["Ga", 0.0, 0.0, 0.2212], ["Ga", 0.1667, 0.3333, 0.2212], ["Ga", 0.3333, 0.6667, 0.2212], ["Ga", 0.3333, 0.1667, 0.2212], ["Ga", 0.5, 0.5, 0.2212], ["Ga", 0.6667, 0.8333, 0.2212], ["Ga", 0.5, 0.0, 0.2212], ["Ga", 0.6667, 0.3333, 0.2212], ["Ga", 0.8333, 0.6667, 0.2212], ["Ga", 0.8333, 0.1667, 0.2212], ["N", 0.1667, 0.6667, 0.2348], ["N", 0.3333, 1.0, 0.2348], ["N", 0.1667, 0.1667, 0.2348], ["N", 0.3333, 0.5, 0.2348], ["N", 0.5, 0.8333, 0.2348], ["N", 0.5, 0.3333, 0.2348], ["N", 0.6667, 0.6667, 0.2348], ["N", 0.8333, 1.0, 0.2348], ["N", 0.6667, 0.1667, 0.2348], ["N", 0.8333, 0.5, 0.2348], ["N", 0.0, 0.8333, 0.2348], ["N", 1.0, 0.3333, 0.2348], ["H", 0.3333, 1.0, 0.2565], ["H", 0.1667, 0.1667, 0.2565], ["H", 0.3333, 0.5, 0.2565], ["H", 0.5, 0.8333, 0.2565], ["H", 0.6667, 0.6667, 0.2565], ["H", 0.6667, 0.1667, 0.2565], ["H", 0.8333, 0.5, 0.2565], ["H", 0.0, 0.8333, 0.2565], ["H", 1.0, 0.3333, 0.2565], ["O", 0.4645, 0.3987, 0.7486], ["La", 0.0467, 0.6858, 0.7859], ["La", 0.4736, 0.1328, 0.9296], ["O", 0.3005, 0.9263, 0.9118], ["La", 0.6663, 0.5522, 0.7204], ["La", 0.6445, 0.7463, 0.8587], ["O", 0.3827, 0.4736, 0.9369], ["La", 0.4819, 0.8082, 0.7946], ["O", 0.7649, 0.2947, 0.8474], ["O", 0.076, 0.7346, 0.6907], ["O", 0.0452, 0.7556, 0.8818], ["La", 0.2972, 0.0202, 0.6674], ["O", 0.8486, 0.7688, 0.843], ["O", 0.8795, 0.3165, 0.7506], ["O", 0.3307, 0.6795, 0.9099], ["O", 0.1376, 0.275, 0.6366], ["O", 0.2152, 0.5863, 0.695], ["O", 0.5843, 0.6734, 0.7769], ["O", 0.6816, 0.8426, 0.639], ["O", 0.3707, 0.8774, 0.6856], ["La", 0.5161, 0.0344, 0.7281], ["O", 0.8446, 0.1644, 0.9603], ["O", 0.4, 0.6629, 0.8475], ["Mg", 0.129, 0.245, 0.8113], ["O", 0.6999, 0.0196, 0.6987], ["O", 0.78, 0.4771, 0.6899], ["O", 0.3407, 0.6589, 0.6394], ["Mg", 0.3254, 0.8168, 0.9427], ["O", 0.108, 0.3599, 0.91], ["La", 0.1916, 0.2143, 0.9307], ["O", 0.6909, 0.4178, 0.633], ["O", 0.2575, 0.9529, 0.7382], ["La", 0.0813, 0.9652, 0.8573], ["O", 0.9657, 0.0079, 0.7551], ["O", 0.6478, 0.8088, 0.9611], ["O", 0.1135, 0.1068, 0.6965], ["O", 0.1416, 0.6009, 0.7507], ["O", 0.2056, 0.3569, 0.8463], ["La", 0.8729, 0.5576, 0.8563], ["La", 0.8978, 0.0483, 0.6605], ["La", 0.2062, 0.3849, 0.6788], ["O", 0.0389, 0.4859, 0.9598], ["O", 0.3338, 0.0324, 0.8496], ["Mg", 0.4851, 0.6869, 0.9374], ["O", 0.8304, 0.6588, 0.9575], ["O", 0.4843, 0.0886, 0.634], ["O", 0.8503, 0.5209, 0.8071], ["O", 0.1744, 0.8294, 0.6359], ["O", 0.3398, 0.1753, 0.9607], ["O", 0.968, 0.2926, 0.6889], ["La", 0.3457, 0.4786, 0.8823], ["O", 0.3849, 0.2669, 0.9002], ["O", 0.5462, 0.0477, 0.7786], ["La", 0.9545, 0.2594, 0.8602], ["O", 0.8175, 0.7659, 0.6915], ["Mg", 0.2101, 0.5208, 0.9381], ["La", 0.0086, 0.868, 0.7221], ["O", 0.8027, 0.1594, 0.6353], ["La", 0.8634, 0.3371, 0.9294], ["La", 0.69, 0.2549, 0.6637], ["O", 0.9887, 0.939, 0.6349], ["La", 0.2686, 0.7774, 0.87], ["La", 0.5213, 0.7826, 0.6761], ["La", 0.2592, 0.1934, 0.7413], ["La", 0.7558, 0.2838, 0.7979], ["O", 0.4892, 0.1809, 0.6945], ["O", 0.0, 0.3242, 0.8056], ["La", 0.4733, 0.4469, 0.8001], ["O", 0.4348, 0.8023, 0.7383], ["O", 0.8902, 0.6542, 0.7451], ["La", 0.9053, 0.1462, 0.7284], ["O", 0.1568, 0.3362, 0.7369], ["O", 0.0764, 0.5362, 0.8552], ["Mg", 0.2109, 0.5287, 0.827], ["O", 0.4911, 0.9832, 0.96], ["O", 0.629, 0.704, 0.9075], ["O", 0.0106, 0.0067, 0.9594], ["O", 0.2813, 0.4992, 0.79], ["La", 0.8955, 0.6711, 0.6557], ["O", 0.796, 0.1394, 0.9004], ["La", 0.3353, 0.0362, 0.8009], ["La", 0.8082, 0.9792, 0.9306], ["Mg", 0.2499, 0.7636, 0.7193], ["La", 0.8612, 0.8922, 0.7986], ["La", 0.9756, 0.4924, 0.7131], ["O", 0.3389, 0.6713, 0.9639], ["La", 0.6258, 0.5073, 0.9318], ["O", 0.5319, 0.2701, 0.8118], ["O", 0.4767, 0.57, 0.698], ["O", 0.2668, 0.7751, 0.8118], ["Mg", 0.1935, 0.6859, 0.6594], ["O", 0.6776, 0.9014, 0.8217], ["O", 0.5457, 0.4904, 0.8519], ["La", 0.0354, 0.8244, 0.93], ["O", 0.0087, 0.5382, 0.6394], ["O", 0.6648, 0.3293, 0.9583], ["O", 0.7187, 0.4203, 0.8993], ["O", 0.2629, 0.2113, 0.7905], ["La", 0.3669, 0.57, 0.7416], ["O", 0.9861, 0.0806, 0.8323], ["O", 0.0812, 0.8946, 0.8044], ["La", 0.5336, 0.2696, 0.8608], ["O", 0.024, 0.0139, 0.9025], ["O", 0.1712, 0.816, 0.9631], ["Mg", 0.0863, 0.4117, 0.7693]]}, "structure_after_r2scan": {"lattice_angstrom": [[9.567, 5.524, 0.0], [-9.567, 5.524, 0.0], [0.0, 0.0, 46.969]], "sites_fractional": [["Ga", 0.0039, 0.5075, 0.6013], ["Ga", 0.1674, 0.831, 0.597], ["Ga", 0.0018, 0.9944, 0.5988], ["Ga", 0.1589, 0.3233, 0.5997], ["Ga", 0.3341, 0.6701, 0.6011], ["Ga", 0.3458, 0.1602, 0.5964], ["Ga", 0.4985, 0.5, 0.5917], ["Ga", 0.6688, 0.8451, 0.6004], ["Ga", 0.4953, 0.0186, 0.5976], ["Ga", 0.6688, 0.3482, 0.5975], ["Ga", 0.8298, 0.6618, 0.5879], ["Ga", 0.8288, 0.1731, 0.5976], ["N", 0.1699, 0.6657, 0.5841], ["N", 0.3258, 0.9925, 0.5804], ["N", 0.1729, 0.1622, 0.5853], ["N", 0.3298, 0.4986, 0.5857], ["N", 0.5004, 0.8437, 0.5865], ["N", 0.4985, 0.3356, 0.5823], ["N", 0.6643, 0.6716, 0.5841], ["N", 0.8376, 0.0056, 0.5847], ["N", 0.6647, 0.1775, 0.5832], ["N", 0.8401, 0.5014, 0.5815], ["N", 0.9987, 0.8295, 0.5826], ["N", 0.0004, 0.3381, 0.585], ["Ga", 0.1666, 0.6659, 0.5431], ["Ga", 0.3327, 0.9986, 0.5406], ["Ga", 0.1679, 0.1661, 0.5433], ["Ga", 0.3299, 0.4998, 0.5427], ["Ga", 0.4991, 0.8351, 0.5439], ["Ga", 0.4997, 0.3318, 0.541], ["Ga", 0.6655, 0.669, 0.5409], ["Ga", 0.8343, 0.0013, 0.5432], ["Ga", 0.6665, 0.1674, 0.5423], ["Ga", 0.8352, 0.4974, 0.5408], ["Ga", 0.003, 0.8357, 0.5412], ["Ga", 0.9998, 0.3346, 0.5434], ["N", 0.0, 0.5, 0.5284], ["N", 0.1667, 0.8333, 0.5284], ["N", 0.0, 0.0, 0.5284], ["N", 0.1667, 0.3333, 0.5284], ["N", 0.3333, 0.6667, 0.5284], ["N", 0.3333, 0.1667, 0.5284], ["N", 0.5, 0.5, 0.5284], ["N", 0.6667, 0.8333, 0.5284], ["N", 0.5, 0.0, 0.5284], ["N", 0.6667, 0.3333, 0.5284], ["N", 0.8333, 0.6667, 0.5284], ["N", 0.8333, 0.1667, 0.5284], ["Ga", 0.0, 0.5, 0.4868], ["Ga", 0.1667, 0.8333, 0.4868], ["Ga", 0.0, 0.0, 0.4868], ["Ga", 0.1667, 0.3333, 0.4868], ["Ga", 0.3333, 0.6667, 0.4868], ["Ga", 0.3333, 0.1667, 0.4868], ["Ga", 0.5, 0.5, 0.4868], ["Ga", 0.6667, 0.8333, 0.4868], ["Ga", 0.5, 0.0, 0.4868], ["Ga", 0.6667, 0.3333, 0.4868], ["Ga", 0.8333, 0.6667, 0.4868], ["Ga", 0.8333, 0.1667, 0.4868], ["N", 0.1667, 0.6667, 0.4731], ["N", 0.3333, 1.0, 0.4731], ["N", 0.1667, 0.1667, 0.4731], ["N", 0.3333, 0.5, 0.4731], ["N", 0.5, 0.8333, 0.4731], ["N", 0.5, 0.3333, 0.4731], ["N", 0.6667, 0.6667, 0.4731], ["N", 0.8333, 1.0, 0.4731], ["N", 0.6667, 0.1667, 0.4731], ["N", 0.8333, 0.5, 0.4731], ["N", 0.0, 0.8333, 0.4731], ["N", 1.0, 0.3333, 0.4731], ["Ga", 0.1667, 0.6667, 0.4315], ["Ga", 0.3333, 1.0, 0.4315], ["Ga", 0.1667, 0.1667, 0.4315], ["Ga", 0.3333, 0.5, 0.4315], ["Ga", 0.5, 0.8333, 0.4315], ["Ga", 0.5, 0.3333, 0.4315], ["Ga", 0.6667, 0.6667, 0.4315], ["Ga", 0.8333, 1.0, 0.4315], ["Ga", 0.6667, 0.1667, 0.4315], ["Ga", 0.8333, 0.5, 0.4315], ["Ga", 0.0, 0.8333, 0.4315], ["Ga", 1.0, 0.3333, 0.4315], ["N", 0.0, 0.5, 0.4178], ["N", 0.1667, 0.8333, 0.4178], ["N", 0.0, 0.0, 0.4178], ["N", 0.1667, 0.3333, 0.4178], ["N", 0.3333, 0.6667, 0.4178], ["N", 0.3333, 0.1667, 0.4178], ["N", 0.5, 0.5, 0.4178], ["N", 0.6667, 0.8333, 0.4178], ["N", 0.5, 0.0, 0.4178], ["N", 0.6667, 0.3333, 0.4178], ["N", 0.8333, 0.6667, 0.4178], ["N", 0.8333, 0.1667, 0.4178], ["Ga", 0.0, 0.5, 0.3762], ["Ga", 0.1667, 0.8333, 0.3762], ["Ga", 0.0, 0.0, 0.3762], ["Ga", 0.1667, 0.3333, 0.3762], ["Ga", 0.3333, 0.6667, 0.3762], ["Ga", 0.3333, 0.1667, 0.3762], ["Ga", 0.5, 0.5, 0.3762], ["Ga", 0.6667, 0.8333, 0.3762], ["Ga", 0.5, 0.0, 0.3762], ["Ga", 0.6667, 0.3333, 0.3762], ["Ga", 0.8333, 0.6667, 0.3762], ["Ga", 0.8333, 0.1667, 0.3762], ["N", 0.1667, 0.6667, 0.3626], ["N", 0.3333, 1.0, 0.3626], ["N", 0.1667, 0.1667, 0.3626], ["N", 0.3333, 0.5, 0.3626], ["N", 0.5, 0.8333, 0.3626], ["N", 0.5, 0.3333, 0.3626], ["N", 0.6667, 0.6667, 0.3626], ["N", 0.8333, 1.0, 0.3626], ["N", 0.6667, 0.1667, 0.3626], ["N", 0.8333, 0.5, 0.3626], ["N", 0.0, 0.8333, 0.3626], ["N", 1.0, 0.3333, 0.3626], ["H", 0.3333, 1.0, 0.3408], ["H", 0.1667, 0.1667, 0.3408], ["H", 0.3333, 0.5, 0.3408], ["H", 0.5, 0.8333, 0.3408], ["H", 0.6667, 0.6667, 0.3408], ["H", 0.6667, 0.1667, 0.3408], ["H", 0.8333, 0.5, 0.3408], ["H", 0.0, 0.8333, 0.3408], ["H", 1.0, 0.3333, 0.3408], ["Ga", 0.0079, 0.5031, 0.9981], ["Ga", 0.1664, 0.831, 0.001], ["Ga", 0.9977, 0.9974, 0.9983], ["Ga", 0.1638, 0.3315, 0.0082], ["Ga", 0.3342, 0.6728, 0.0018], ["Ga", 0.334, 0.1626, 0.9992], ["Ga", 0.4982, 0.4983, 0.0059], ["Ga", 0.6629, 0.8314, 0.9996], ["Ga", 0.4998, 0.997, 0.9988], ["Ga", 0.67, 0.3326, 0.9975], ["Ga", 0.8358, 0.6655, 0.9963], ["Ga", 0.8316, 0.1632, 0.9992], ["N", 0.1658, 0.6649, 0.0153], ["N", 0.334, 0.9995, 0.014], ["N", 0.1673, 0.1652, 0.0135], ["N", 0.3324, 0.5003, 0.0145], ["N", 0.5018, 0.835, 0.0151], ["N", 0.5013, 0.3322, 0.0131], ["N", 0.6676, 0.6641, 0.013], ["N", 0.8326, 0.9974, 0.0134], ["N", 0.6661, 0.1662, 0.0129], ["N", 0.8371, 0.4999, 0.0118], ["N", 0.9974, 0.8319, 0.0131], ["N", 0.9975, 0.3316, 0.0144], ["Ga", 0.1656, 0.6663, 0.0557], ["Ga", 0.3339, 0.9992, 0.0549], ["Ga", 0.1664, 0.1636, 0.0557], ["Ga", 0.3339, 0.502, 0.0569], ["Ga", 0.5011, 0.835, 0.0555], ["Ga", 0.5008, 0.3315, 0.0553], ["Ga", 0.6695, 0.6686, 0.0551], ["Ga", 0.8334, 0.9999, 0.0546], ["Ga", 0.666, 0.1662, 0.0543], ["Ga", 0.834, 0.5005, 0.0537], ["Ga", 0.9991, 0.8326, 0.0544], ["Ga", 0.9968, 0.3333, 0.0559], ["N", 0.0, 0.5, 0.0689], ["N", 0.1667, 0.8333, 0.0689], ["N", 0.0, 0.0, 0.0689], ["N", 0.1667, 0.3333, 0.0689], ["N", 0.3333, 0.6667, 0.0689], ["N", 0.3333, 0.1667, 0.0689], ["N", 0.5, 0.5, 0.0689], ["N", 0.6667, 0.8333, 0.0689], ["N", 0.5, 0.0, 0.0689], ["N", 0.6667, 0.3333, 0.0689], ["N", 0.8333, 0.6667, 0.0689], ["N", 0.8333, 0.1667, 0.0689], ["Ga", 0.0, 0.5, 0.1106], ["Ga", 0.1667, 0.8333, 0.1106], ["Ga", 0.0, 0.0, 0.1106], ["Ga", 0.1667, 0.3333, 0.1106], ["Ga", 0.3333, 0.6667, 0.1106], ["Ga", 0.3333, 0.1667, 0.1106], ["Ga", 0.5, 0.5, 0.1106], ["Ga", 0.6667, 0.8333, 0.1106], ["Ga", 0.5, 0.0, 0.1106], ["Ga", 0.6667, 0.3333, 0.1106], ["Ga", 0.8333, 0.6667, 0.1106], ["Ga", 0.8333, 0.1667, 0.1106], ["N", 0.1667, 0.6667, 0.1242], ["N", 0.3333, 1.0, 0.1242], ["N", 0.1667, 0.1667, 0.1242], ["N", 0.3333, 0.5, 0.1242], ["N", 0.5, 0.8333, 0.1242], ["N", 0.5, 0.3333, 0.1242], ["N", 0.6667, 0.6667, 0.1242], ["N", 0.8333, 1.0, 0.1242], ["N", 0.6667, 0.1667, 0.1242], ["N", 0.8333, 0.5, 0.1242], ["N", 0.0, 0.8333, 0.1242], ["N", 1.0, 0.3333, 0.1242], ["Ga", 0.1667, 0.6667, 0.1659], ["Ga", 0.3333, 1.0, 0.1659], ["Ga", 0.1667, 0.1667, 0.1659], ["Ga", 0.3333, 0.5, 0.1659], ["Ga", 0.5, 0.8333, 0.1659], ["Ga", 0.5, 0.3333, 0.1659], ["Ga", 0.6667, 0.6667, 0.1659], ["Ga", 0.8333, 1.0, 0.1659], ["Ga", 0.6667, 0.1667, 0.1659], ["Ga", 0.8333, 0.5, 0.1659], ["Ga", 0.0, 0.8333, 0.1659], ["Ga", 1.0, 0.3333, 0.1659], ["N", 0.0, 0.5, 0.1795], ["N", 0.1667, 0.8333, 0.1795], ["N", 0.0, 0.0, 0.1795], ["N", 0.1667, 0.3333, 0.1795], ["N", 0.3333, 0.6667, 0.1795], ["N", 0.3333, 0.1667, 0.1795], ["N", 0.5, 0.5, 0.1795], ["N", 0.6667, 0.8333, 0.1795], ["N", 0.5, 0.0, 0.1795], ["N", 0.6667, 0.3333, 0.1795], ["N", 0.8333, 0.6667, 0.1795], ["N", 0.8333, 0.1667, 0.1795], ["Ga", 0.0, 0.5, 0.2212], ["Ga", 0.1667, 0.8333, 0.2212], ["Ga", 0.0, 0.0, 0.2212], ["Ga", 0.1667, 0.3333, 0.2212], ["Ga", 0.3333, 0.6667, 0.2212], ["Ga", 0.3333, 0.1667, 0.2212], ["Ga", 0.5, 0.5, 0.2212], ["Ga", 0.6667, 0.8333, 0.2212], ["Ga", 0.5, 0.0, 0.2212], ["Ga", 0.6667, 0.3333, 0.2212], ["Ga", 0.8333, 0.6667, 0.2212], ["Ga", 0.8333, 0.1667, 0.2212], ["N", 0.1667, 0.6667, 0.2348], ["N", 0.3333, 1.0, 0.2348], ["N", 0.1667, 0.1667, 0.2348], ["N", 0.3333, 0.5, 0.2348], ["N", 0.5, 0.8333, 0.2348], ["N", 0.5, 0.3333, 0.2348], ["N", 0.6667, 0.6667, 0.2348], ["N", 0.8333, 1.0, 0.2348], ["N", 0.6667, 0.1667, 0.2348], ["N", 0.8333, 0.5, 0.2348], ["N", 0.0, 0.8333, 0.2348], ["N", 1.0, 0.3333, 0.2348], ["H", 0.3333, 1.0, 0.2565], ["H", 0.1667, 0.1667, 0.2565], ["H", 0.3333, 0.5, 0.2565], ["H", 0.5, 0.8333, 0.2565], ["H", 0.6667, 0.6667, 0.2565], ["H", 0.6667, 0.1667, 0.2565], ["H", 0.8333, 0.5, 0.2565], ["H", 0.0, 0.8333, 0.2565], ["H", 1.0, 0.3333, 0.2565], ["O", 0.4556, 0.4168, 0.7483], ["La", 0.0394, 0.7019, 0.7877], ["La", 0.4758, 0.1352, 0.929], ["O", 0.2969, 0.9309, 0.9118], ["La", 0.6581, 0.577, 0.722], ["La", 0.6371, 0.7526, 0.8585], ["O", 0.3822, 0.4779, 0.9401], ["La", 0.4663, 0.8154, 0.7955], ["O", 0.7557, 0.2949, 0.8476], ["O", 0.0696, 0.7597, 0.6907], ["O", 0.0393, 0.7626, 0.8814], ["La", 0.2892, 0.0325, 0.6684], ["O", 0.8378, 0.7676, 0.8416], ["O", 0.8722, 0.3354, 0.7519], ["O", 0.3263, 0.6813, 0.9098], ["O", 0.1253, 0.2774, 0.6371], ["O", 0.2039, 0.6069, 0.6954], ["O", 0.5895, 0.6917, 0.7766], ["O", 0.6746, 0.844, 0.6388], ["O", 0.3664, 0.8913, 0.6829], ["La", 0.5161, 0.0524, 0.7275], ["O", 0.841, 0.1667, 0.9608], ["O", 0.3889, 0.6669, 0.8464], ["Mg", 0.1069, 0.2354, 0.8108], ["O", 0.6921, 0.0303, 0.6981], ["O", 0.7731, 0.5008, 0.6908], ["O", 0.3285, 0.6573, 0.6398], ["Mg", 0.32, 0.8188, 0.9423], ["O", 0.1052, 0.361, 0.9111], ["La", 0.1946, 0.2178, 0.9302], ["O", 0.6906, 0.4412, 0.6313], ["O", 0.2573, 0.9834, 0.7325], ["La", 0.0659, 0.9677, 0.8556], ["O", 0.9531, 0.0294, 0.7566], ["O", 0.6474, 0.8141, 0.9616], ["O", 0.0815, 0.1261, 0.6978], ["O", 0.1341, 0.6261, 0.7516], ["O", 0.1999, 0.3547, 0.8452], ["La", 0.867, 0.5608, 0.8567], ["La", 0.8863, 0.0533, 0.661], ["La", 0.1827, 0.4053, 0.6775], ["O", 0.038, 0.4852, 0.9605], ["O", 0.3215, 0.0571, 0.8495], ["Mg", 0.4845, 0.6926, 0.9377], ["O", 0.8285, 0.6628, 0.9572], ["O", 0.4518, 0.127, 0.6267], ["O", 0.8475, 0.5259, 0.8077], ["O", 0.1786, 0.8463, 0.6352], ["O", 0.3363, 0.1703, 0.9607], ["O", 0.9439, 0.3185, 0.6885], ["La", 0.3335, 0.4853, 0.8814], ["O", 0.3973, 0.2826, 0.9027], ["O", 0.5375, 0.061, 0.7784], ["La", 0.9398, 0.2545, 0.8605], ["O", 0.8104, 0.791, 0.6919], ["Mg", 0.2088, 0.5228, 0.9388], ["La", 0.0008, 0.891, 0.7231], ["O", 0.7865, 0.1637, 0.6352], ["La", 0.8612, 0.341, 0.9296], ["La", 0.7011, 0.2869, 0.664], ["O", 0.9826, 0.944, 0.6362], ["La", 0.2603, 0.7811, 0.8691], ["La", 0.5163, 0.7932, 0.6761], ["La", 0.2502, 0.2156, 0.7409], ["La", 0.7454, 0.2889, 0.7981], ["O", 0.4964, 0.1939, 0.6916], ["O", 0.0041, 0.3423, 0.8064], ["La", 0.4613, 0.4611, 0.8002], ["O", 0.4244, 0.8206, 0.737], ["O", 0.8811, 0.6837, 0.7474], ["La", 0.8973, 0.1649, 0.7282], ["O", 0.1459, 0.3595, 0.7363], ["O", 0.0747, 0.5423, 0.8565], ["Mg", 0.1909, 0.5171, 0.8267], ["O", 0.486, 0.9844, 0.9602], ["O", 0.6279, 0.7133, 0.9079], ["O", 0.0091, 0.0108, 0.9596], ["O", 0.2812, 0.5338, 0.7891], ["La", 0.8907, 0.6941, 0.6567], ["O", 0.7852, 0.1408, 0.9015], ["La", 0.3298, 0.0551, 0.8009], ["La", 0.8064, 0.9822, 0.9303], ["Mg", 0.243, 0.7879, 0.718], ["La", 0.8351, 0.8826, 0.7961], ["La", 0.9663, 0.5164, 0.7153], ["O", 0.3372, 0.6772, 0.9641], ["La", 0.6215, 0.5101, 0.9302], ["O", 0.5266, 0.2879, 0.8112], ["O", 0.468, 0.5846, 0.6978], ["O", 0.2632, 0.807, 0.8138], ["Mg", 0.1886, 0.701, 0.6587], ["O", 0.6638, 0.9052, 0.8218], ["O", 0.536, 0.4997, 0.8528], ["La", 0.035, 0.8321, 0.9292], ["O", 0.0028, 0.5496, 0.639], ["O", 0.6634, 0.3325, 0.9585], ["O", 0.7252, 0.4301, 0.8993], ["O", 0.255, 0.2309, 0.7894], ["La", 0.3549, 0.5889, 0.7406], ["O", 0.9627, 0.0822, 0.8332], ["O", 0.0719, 0.9148, 0.8023], ["La", 0.526, 0.2804, 0.8603], ["O", 0.019, 0.0197, 0.9023], ["O", 0.1636, 0.8125, 0.9631], ["Mg", 0.0792, 0.4308, 0.7697]]}, "definitions": "The barrier for holes is the channel's valence edge less the insulator's, and that for electrons is the insulator's conduction edge less the channel's. By our own rule, the glass's valence edge passes over one filled level for every 20 anions, which in oxides usually puts it 0.2 to 0.7 eV under the highest, and with nitrogen can put it further. Its conduction edge passes over up to as many empty levels that are spread over fewer than ten atoms.", "run_times": ["r²SCAN and HSE06 on the channel's crystal (4 atoms): 11 s on 16 vCPUs (Intel Xeon).", "melt, quench and vibrations of the glass with PET-MAD, 6 runs (96 atoms): 672 to 782 s each on 4 vCPUs (Intel Xeon).", "r²SCAN relaxation of the glass in the DFT code, 6 runs (96 atoms): 94 to 1,003 s each on 16 vCPUs (AMD EPYC).", "levels of the glass in the DFT code, once with HSE06 and twice with dielectric-dependent PBE0, 6 runs (96 atoms): 298 to 543 s each on 16 vCPUs (AMD EPYC, Intel Xeon).", "melt and quench of the insulator on the channel with PET-MAD, 10 runs (273 atoms): 1,064 to 3,438 s each on 16 vCPUs (AMD EPYC).", "r²SCAN relaxation of the stack in the DFT code, 10 runs (363 atoms): 436 to 802 s each on 16 vCPUs (AMD EPYC, Intel Xeon)."]}